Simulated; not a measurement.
{"formula": "B6O", "space_group": "R-3m", "property": "the elastic constants, and the bulk, shear and Young's moduli", "method": {"name": "small strains, starting from the crystal as relaxed in SCAN", "program": "VASP 6.6.1", "run_in": "SCAN", "as_run": ["VASP strained the relaxed crystal, in SCAN."], "in_general": "The cell is strained slightly along each independent direction, its atoms are relaxed, and the elastic constants are read from the stresses, in the ground state's own method and magnetic order. The moduli are Hill's means for a dense polycrystal at 0 K. They say how a perfect crystal gives at first, and nothing of when it yields or breaks. Our DFT code, VASP or ABINIT gives the forces and stresses, and our own scripts fit the constants to them. Outside our DFT code they also relax the atoms, and they correct VASP's stress for its cutoff."}, "notes": ["VASP strained the relaxed crystal, in SCAN."], "structure": {"cell": {"a": 5.361, "c": 12.256}, "sites": [["B", "18h", 0.1105, 0.8895, 0.3873], ["B", "18h", 0.1582, 0.8418, 0.1404], ["O", "6c", 0, 0, 0.1219]], "relaxed_in": "SCAN", "starting_structure": "a measured one from the Crystallography Open Database"}, "values": {"bulk_modulus_in_GPa": 241, "shear_modulus_in_GPa": 219, "Young's_modulus_in_GPa": 505}, "notes_on_the_results": {"notes": ["Elastic constants in GPa (atoms relaxed under strains of about 1%, x along a and y in the plane of a and b): C₁₁ = 618, C₁₂ = 132, C₁₃ = 50.8, C₃₃ = 493, C₄₄ = 188, C₁₄ = 29.0.", "A polycrystal, by Hill's mean: bulk modulus 241 GPa, shear modulus 219 GPa, Young's modulus 505 GPa, Poisson's ratio 0.15."]}, "run_times": {"this_calculation": ["The learned potential PET-OMat, finite-difference Hessian to precondition DFT's relaxation, 4 runs (14 atoms): 11 s each on 4 vCPUs (AMD EPYC), summing to 44 s.", "VASP, SCAN relaxation in a fixed cell for the elastic constants, 4 runs (14 atoms, 6×6×6 k-mesh): from 81 s (4 steps) to 2.8 min (3 steps) on 16 vCPUs, summing to 8.7 min.", "Together these used 2.4 vCPU-hours."]}}